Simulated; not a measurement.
{"formula": "Ta5Nb4Rh", "space_group": "P4/mmm", "property": "plasma frequency and Fermi velocity", "method": {"name": "r²SCAN", "program": "The DFT code and BoltzTraP2 26.3.1", "known_error": "In our tests on 28 metals, its plasma frequencies missed the measured ones by 13% in the median and were mostly too high, most of all in the magnets Fe and FeSn, at 1.7 and 2.6 times the measured."}, "notes": ["BoltzTraP2 interpolated the bands from 795 irreducible k-points. The sums over the Fermi surface are at 300 K, without spin–orbit coupling. The plasma frequency is Drude's, unscreened. All electrons are taken to have one mean free path λ, which isn't calculated. Correlations that make electrons heavier are left out."], "values": {"plasma_frequency_eV": 5.86, "rms_fermi_velocity_1e5_m_per_s": 4.58, "resistivity_times_mean_free_path_1e-16_ohm_m2": 7.17, "lowest_plasma_frequency_eV": 3.89, "highest_plasma_frequency_eV": 6.63, "resistivity_times_mean_free_path_along_best_axis_1e-16_ohm_m2": 5.65, "resistivity_times_mean_free_path_along_worst_axis_1e-16_ohm_m2": 15.6}, "structure": {"cell": {"a": 3.275, "c": 16.37}, "sites": [["Ta", "1a", 0, 0, 0], ["Ta", "2g", 0, 0, 0.2057], ["Ta", "2g", 0, 0, 0.4046], ["Nb", "2h", 0.5, 0.5, 0.1016], ["Nb", "2h", 0.5, 0.5, 0.3051], ["Rh", "1d", 0.5, 0.5, 0.5]], "relaxed_in": "r²SCAN", "starting_structure": "a calculated one from the Alexandria database"}, "ground_state": {"method": "r²SCAN", "program": "dft", "energy_above_hull_meV_per_atom": 54, "magnetic_order": "none"}, "notes_on_the_results": {"notes": ["The plasma frequency is 6.63 eV in the ab plane and 3.89 along c, with a root mean square of 5.86. On their own k-mesh, these sums have 1.10 states per eV and atom at the Fermi level.", "The resistivity times λ is 5.65 × 10⁻¹⁶ Ω m² in the ab plane and 15.6 along c, with a harmonic mean of 7.17."]}, "run_times": {"this_property": ["r²SCAN single point with band energies (10 atoms, 288 k-points, bands at 56 k-points): 20 s on 4 vCPUs (AMD EPYC).", "r²SCAN single point with band energies, 6 runs (10 atoms, 288 k-points): from 9 s (bands at 128 k-points) to 23 s (bands at 320 k-points) on 16 vCPUs (AMD EPYC), summing to 1.7 min.", "BoltzTraP2, band interpolation and Boltzmann transport, 4 runs (10 atoms, 13 bands): from 5 s (56 irreducible k-points) to 9 s (795 irreducible k-points) on 4 vCPUs (AMD EPYC), summing to 28 s.", "Together these used 30 vCPU-minutes."]}}